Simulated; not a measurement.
{"formula": "C18H10F6", "space_group": "P-1", "property": "orbital make-up of the electronic states", "method": {"name": "r²SCAN+rVV10, with Löwdin's projections of the states", "program": "our DFT code", "known_error": "In our tests on 61 crystals, our DFT code and VASP agreed within 0.05 eV on a centre and 1 point on a share nine times in ten, but another choice of orbitals often changes a share by 10 to 60% of itself, and typically moves a centre by 0.1 eV, or by 0.3 for an early metal's d and 0.7 for a metal's p."}, "notes": ["Our DFT code projects the states on free atoms' orbitals, made orthogonal by Löwdin's method, and our own script averages over energy, so counts and shares are approximate.", "A shell's centre is the mean energy of the middle 80% of its filled states, over all its element's atoms, and its marks are the means around their 10% and 90% points. Its count includes its share of the bonds, so a formally empty shell has one too.", "Energies are from the valence-band top, and states are counted down to −12 eV. A shell may have gaps between its marks, so its centre is a mean and needn't be a level. Weight in a distant band can pull a mark far out, and the centre too.", "The shares of the highest filled and the lowest empty state are means over any states that are degenerate with them. Those within 0.3 eV can differ, since a flatter band nearby can outweigh that state.", "The rest of the states lies in shells that aren't named, such as most elements' outer s, or in no orbital, as between the atoms."], "caution": "Some of these results are doubtful; see the notes after them.", "structure": {"cell": {"a": 6.863, "b": 6.958, "c": 7.226, "alpha": 87.67, "beta": 79.6, "gamma": 78.7}, "sites": [["C", "2i", 0.0207, 0.3215, 0.2956], ["C", "2i", 0.0241, 0.2357, 0.9674], ["C", "2i", 0.1197, 0.2524, 0.1204], ["C", "2i", 0.1208, 0.1563, 0.785], ["C", "2i", 0.1866, 0.7019, 0.9921], ["C", "2i", 0.1869, 0.6207, 0.6799], ["C", "2i", 0.2956, 0.6294, 0.8218], ["C", "2i", 0.3215, 0.1106, 0.7153], ["C", "2i", 0.3997, 0.023, 0.5359], ["H", "2i", 0.0174, 0.1291, 0.696], ["H", "2i", 0.104, 0.3317, 0.4072], ["H", "2i", 0.2932, 0.9892, 0.4529], ["H", "2i", 0.431, 0.1391, 0.7963], ["H", "2i", 0.4579, 0.5846, 0.7997], ["F", "2i", 0.2865, 0.5544, 0.5103], ["F", "2i", 0.2899, 0.7146, 0.1314], ["F", "2i", 0.3213, 0.195, 0.0985]], "relaxed_in": "r²SCAN+rVV10", "starting_structure": "a measured one from the Crystallography Open Database"}, "values": {"filled_shells": {"C 2p": {"electrons_per_atom": 2.5, "centre_eV": -5.89, "lower_mark_eV": -9.8, "upper_mark_eV": -1.8}, "H 1s": {"electrons_per_atom": 0.7, "centre_eV": -6.79, "lower_mark_eV": -10.1, "upper_mark_eV": -4.1}, "F 2p": {"electrons_per_atom": 5.0, "centre_eV": -7.06, "lower_mark_eV": -9.9, "upper_mark_eV": -4.4}}, "shares_within_0.3_eV_of_the_valence_band_top_percent": {"C 2p": 95, "F 2p": 4, "the rest": 1}, "shares_within_0.3_eV_of_the_conduction_band_bottom_percent": {"C 2p": 94, "F 2p": 4, "the rest": 2}, "shares_of_the_highest_filled_state_percent": {"C 2p": 95, "F 2p": 4, "the rest": 1}, "shares_of_the_lowest_empty_state_percent": {"C 2p": 95, "F 2p": 3, "the rest": 2}}, "ground_state": {"method": "r²SCAN+rVV10", "program": "our DFT code", "energy_above_hull_meV_per_atom": 291, "magnetic_order": "none"}, "notes_on_the_results": {"notes": ["What a shell has below the lowest energy that is counted, as in the 2s bands of N, O and F, is left out, so its count can be short. That limit may run through a band here, so the marks and centres of H 1s may depend on it.", "The remaining notes are on the crystal's structure and ground state.", "Its volume ends 6% smaller than in the measured structure from which it began. The calculation leaves out thermal and zero-point expansion.", "In our tests on crystals of molecules, so narrow a gap in r²SCAN+rVV10 was typically 25 to 40% narrower than HSE06's, which may itself be too narrow."]}, "run_times": {"this_property": ["Our DFT code, r²SCAN+rVV10 single point with density of states (34 atoms, 4×4×4 k-mesh, 576-point k-mesh for the density of states): 46 s on 16 vCPUs (AMD EPYC)."]}}